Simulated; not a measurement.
{"formula": "V3Sb4", "space_group": "C2/m", "property": "Mössbauer parameters", "of": {"nucleus": "121Sb"}, "method": {"name": "r²SCAN", "program": "dft", "known_error": "In our tests its isomer shifts missed 16 measured ones by 0.5 mm/s on average, and its quadrupole couplings missed 83 measured ones of various elements, three of them Sb's, by 10% in the median."}, "notes": ["The parameters are for atoms at rest. Velocities are for the γ ray of 37.13 keV. The coupling is eQVzz, for the ground level's tabulated quadrupole moment Q of −543 mb (Stone, IAEA, INDC(NDS)-0833, 2021). A site's number counts its element's sites in the structure's order.", "The hyperfine field rests on the calculated magnetic order, leaves out its orbital and dipolar parts, and isn't given as a value. At Sb in Pd₂MnSb it was 15% too large (Phys. Rev. C 13, OSTI 7362589).", "The isomer shift is against InSb, from the density at the nucleus by a straight line that is fitted to the measured shifts of 16 sites. In our tests that line put InSb itself at +0.47 mm/s, and not at zero. How well it ranks similar crystals hasn't been tested.", "Spin–orbit coupling is left out, which can move the gradients at and beside Sb. In our tests it moved some heavy elements' by next to nothing, and Bi's in Bi₂Se₃ by over half.", "The gradients are those of the magnetic state, whose order, uneven filling of the orbitals or slight distortion can give a site a gradient or an asymmetry that the structure's symmetry forbids.", "Where the asymmetry is near 1, the signs and Vzz's axis say little.", "The remaining notes are on the crystal's structure and ground state.", "r²SCAN can give a metal moments that are too large, or that the real one lacks, and can choose the wrong order.", "r²SCAN's large moments on V made several metals' volumes over 5% too large in our tests."], "caution": "Some of these results are doubtful; see the notes after them.", "values": {"sites": {"Sb1": {"isomer_shift_mm_per_s": -0.28, "quadrupole_coupling_mm_per_s": 11.37, "Vzz_1e21_V_per_m2": -25.9, "asymmetry": 0.47, "Vzz_axis": "at 17° to its shortest bond (to V)", "contact_hyperfine_field_T": null}, "Sb2": {"isomer_shift_mm_per_s": 0.29, "quadrupole_coupling_mm_per_s": 8.13, "Vzz_1e21_V_per_m2": 18.6, "asymmetry": 0.98, "contact_hyperfine_field_T": null}}, "mean_isomer_shift_mm_per_s": 0.01}, "structure": {"cell": {"a": 12.82, "b": 4.362, "c": 5.543, "beta": 105.99}, "sites": [["V", "2a", 0, 0, 0], ["V", "4i", 0.2121, 0, 0.3652], ["Sb", "4i", 0.1784, 0, 0.8343], ["Sb", "4i", 0.4358, 0, 0.6782]], "relaxed_in": "r²SCAN", "starting_structure": "a calculated one from the Alexandria database"}, "ground_state": {"method": "r²SCAN", "program": "dft", "energy_above_hull_meV_per_atom": 0, "magnetic_order": "antiferromagnetic"}, "notes_on_the_results": {"notes": ["At Sb1 the calculation gives a contact hyperfine field of size 14.6 T.", "At Sb2 the asymmetry is so near 1 that the quadrupole coupling and Vzz have no sign.", "At Sb2 the calculation gives a contact hyperfine field of size 18.3 T.", "By Löwdin's projections, Sb1's valence shell holds 1.68 s and 3.50 p electrons, of which the p orbital along the axis of Vzz holds 1.32 electrons, and the two across it 1.09 each on average; Sb2's valence shell holds 1.67 s and 3.58 p electrons, of which the p orbital along the axis of Vzz holds 1.05 electrons, and the two across it 1.27 each on average. These counts move charge from anions to cations, so they compare only between sites with like neighbours, and to about 0.03 electron. In our tests such counts followed large changes of a gradient, but not always those of about 10%. In a few test crystals an s electron was worth about −19 mm/s of shift, and a p electron +1."]}, "run_times": {"this_property": ["r²SCAN single point with electric field gradients, 2 runs (14 atoms, spin-polarised): 61 s (400 k-points) and 86 s (675 k-points) on 16 vCPUs (AMD EPYC).", "r²SCAN single point (14 atoms, 400 k-points, spin-polarised): 91 s on 16 vCPUs (AMD EPYC).", "Together these used 63 vCPU-minutes."]}}